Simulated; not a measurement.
{"formula": "K2Te2O5", "space_group": "P2_1/c", "property": "effective masses", "method": {"name": "r²SCAN without spin–orbit coupling or phonons, as the bare bands' conductivity masses, averaged over each edge's carriers at 300 K", "program": "The DFT code and BoltzTraP2 26.3.1", "known_error": "In our tests against HSE06 with spin–orbit coupling, r²SCAN's mean masses were 8% off for the electrons of 12 semiconductors and 13% off for the holes of nine, which were mostly too light."}, "notes": ["A carrier's mass is the harmonic mean over directions.", "The distance to the next band is the least at one k-point, among the states within 0.1 eV of the edge.", "Coordinates of k are in the reciprocal axes of the conventional cell.", "The remaining notes are on the crystal's structure and ground state.", "The gap in r²SCAN is typically 20 to 30% too narrow, by our tests."], "values": {"electron_mass_mₑ": 1.4, "electron_masses_by_direction_mₑ": {"at 6° from c": 0.83, "along b": 1.5, "at 6° from the normal to the bc plane": 4.2}, "electron_density_of_states_mass_mₑ": 2.5, "effective_density_of_conduction_states_at_300_K_per_cm3": 9.8e+19, "conduction_bottom_at": "near k = (0.31, 0, 0.4)", "distance_to_the_next_conduction_band_eV": 0.0, "hole_mass_mₑ": 2.5, "hole_masses_by_direction_mₑ": {"along b": 2.0, "along [101]": 2.2, "at 20° from [10−1]": 4.2}, "hole_density_of_states_mass_mₑ": 3.8, "effective_density_of_valence_states_at_300_K_per_cm3": 1.9e+20, "valence_top_at": "near k = (0.2, 0, −0.25)", "distance_to_the_next_valence_band_eV": 0.0}, "structure": {"cell": {"a": 7.749, "b": 15.253, "c": 5.489, "beta": 94.09}, "sites": [["K", "4e", 0.1188, 0.1814, 0.2363], ["K", "4e", 0.3726, 0.0675, 0.7667], ["Te", "4e", 0.1204, 0.5627, 0.7515], ["Te", "4e", 0.4165, 0.6835, 0.1956], ["O", "4e", 0.0519, 0.146, 0.7264], ["O", "4e", 0.1439, 0.5614, 0.4169], ["O", "4e", 0.3173, 0.6358, 0.8382], ["O", "4e", 0.4335, 0.0904, 0.267], ["O", "4e", 0.4445, 0.2448, 1.0019]], "relaxed_in": "r²SCAN", "starting_structure": "a calculated one from the Materials Project"}, "ground_state": {"method": "r²SCAN", "program": "dft", "energy_above_hull_meV_per_atom": 0, "magnetic_order": "none"}, "run_times": {"this_property": ["r²SCAN single point with band energies, 7 runs (36 atoms, 18 k-points): from 10 s (bands at 2 k-points) to 2.1 min (bands at 320 k-points) on 16 vCPUs (AMD EPYC), summing to 7.5 min.", "BoltzTraP2, band interpolation and Boltzmann transport (36 atoms, 10 bands, 686 irreducible k-points): 20 s on 4 vCPUs (AMD EPYC).", "Together these used 2.0 vCPU-hours."]}}